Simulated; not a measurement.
{"material": "amorphous WO₃", "defect": "N in place of O", "method": "These results are calculated by density functional theory, in the hybrid HSE06 unless a key names another functional. The film is modelled by 6 periodic cells, with no surface, which were chosen from 7 for a low energy and a wide gap. First the learned potential PET-MAD-S 1.6 quenched them from the melt at about 70 K/ps, with springs to keep hot anions from pairing. r²SCAN then aged each by keeping whichever of over 100 local disturbances lowered it, and r²SCAN+rVV10 relaxed it to zero stress. Plain r²SCAN then relaxed its atoms once more. Each site is a random O atom of a cell. The film only relaxes about the defect, and isn't melted or annealed with it, so an impurity that was there during growth may be bonded otherwise. Our plane-wave PAW DFT code relaxed each charge at fixed volume and spin, first in r²SCAN (500 eV) from distorted starts and from the neighbouring charges' structures, and then in HSE06 (450 eV) from the best of those, at Γ. Spin–orbit coupling and zero-point motion are left out. Charged cells have Kumagai and Oba's correction, and vertical levels that of Gake et al., both in our own code, with the film's dielectric constants from perturbation theory in r²SCAN, at Γ in one to three of its cells.", "known_error": "In our tests, mostly on vacancies, H and main-group guests in oxides and nitrides, a site's thermodynamic level in HSE06 moved by 0.05 eV in VASP at the same structures (root mean square), by 0.2 in a cell four times as large, and by 0.2 with 60% more starts, which moved a mean of six sites by 0.1. Most hardly moved, and a few by 1 eV or more. Those starts moved HSE06's vertical levels by 0.4 eV, and formation energies in both HSE06 and r²SCAN by 0.2, apart from two sites in Si₃N₄. Where we compared them, HSE06's gaps of such cells lay from about 1.5 eV under measured ones (SiO₂ and AlN) to about 1 over (Nb₂O₅), so whether a level near an edge is in a real film's gap isn't settled.", "check_against_measurements": "In HSE06, eleven vertical levels in amorphous oxides were 0.9 eV from measured absorption, photoemission and detrapping energies (root mean square), which misses our bar of 0.6, though an absorption also has the attraction that these leave out. The error in a change was 1.2 eV, against 2.1 for predicting none. HSE06's thermodynamic levels in two silicate glasses failed against redox potentials in melts: under 80% of pairs were in order, and changes were worse than predicting none. A melt compensates each charge and these cells don't, and the errors follow the defect's charge, by about 1 eV for each unit.", "definitions": "A level is the Fermi level at which two relaxed charges are equal in energy, whatever barrier lies between them. A vertical level keeps the atoms of its first charge, and has no attraction between electron and hole. Each method's edges are its own highest filled and lowest empty levels of the same cell with nothing added. They can be tail states, and they and the film's own traps can lie on the miscoordinated atoms that a fast quench leaves. U is the level at which a charge gains an electron less that at which it loses one. It is given only at sites where every carrier is on or beside the defect, so its mean needn't be the difference of the mean levels. A carrier counts as spread if under about half of it lies in a sphere of 15 atoms' volume. So small a cell can't hold a shallow, hydrogen-like state. A state with no unpaired electron is spin-restricted. Each method has its own state of each charge, which is the lowest that it found, except that one with a spread carrier has to be 0.7 eV lower to count, and one with a carrier trapped elsewhere 0.5 eV. Charges that weren't tried can be lower, as the film itself can trap further carriers. A bond is any contact within 0.45 Å of the covalent radii's sum that no third atom bridges at over 80°. Formation energies have the Fermi level at the method's own valence edge, and exchange atoms with N₂ molecules and O₂ molecules. They leave out what the glass itself gained, where undoing the defect shows a gain. An atom's spin or share is that in its Voronoi cell.", "charges_tried": ["+1", "0", "−1"], "site": "3 of 6", "place_angstrom": [7.0, 10.67, 13.68], "bonds_of_the_O_that_was_there_in_r2scan": "W at 1.81, W at 1.98 Å", "the_host_cells_atoms_by_number_of_bonds_in_r2scan": {"O": {"1": 17, "2": 60, "3": 4}, "W": {"5": 13, "6": 14}}, "structure_before_relaxing_made_from_the_r2scan_host": {"lattice_angstrom": [[13.076, 2.743, 0.456], [2.852, 10.944, 2.184], [0.395, 2.059, 14.539]], "positions_angstrom": {"O1": [8.55, 12.13, 15.22], "O2": [10.51, 5.98, 4.17], "O3": [5.85, 3.83, 6.12], "O4": [2.91, 10.72, 3.11], "O5": [12.76, 9.62, 3.88], "O6": [4.72, 9.64, 12.73], "O7": [7.08, 9.39, 11.33], "O8": [12.87, 6.83, 3.3], "O9": [10.05, 4.89, 6.62], "O10": [13.39, 7.77, 11.85], "O11": [3.62, 7.99, 7.64], "O12": [4.78, 4.95, 12.53], "O13": [14.14, 7.93, 5.31], "O14": [7.73, 2.81, 4.44], "O15": [4.32, 8.75, 2.22], "O16": [5.36, 11.27, 7.78], "O17": [4.28, 4.92, 7.91], "O18": [10.1, 7.51, 7.58], "O19": [7.68, 4.61, 8.01], "O20": [5.98, 8.4, 14.82], "O21": [10.49, 11.22, 4.57], "O22": [10.87, 10.92, 14.27], "O23": [13.02, 7.49, 15.55], "O24": [7.53, 10.27, 8.55], "O25": [6.2, 11.68, 1.29], "O26": [10.71, 8.49, 5.16], "O27": [15.04, 8.64, 7.47], "O28": [14.76, 5.8, 6.96], "O29": [2.77, 11.97, 0.78], "O30": [8.43, 6.86, 5.55], "O31": [8.42, 12.11, 6.99], "O32": [10.35, 10.4, 7.93], "O33": [9.4, 5.57, 13.91], "O34": [11.16, 7.65, 13.64], "O35": [6.84, 6.98, 10.2], "O36": [11.23, 9.99, 1.83], "O37": [4.05, 6.64, 10.38], "O38": [4.61, 10.13, 0.04], "O39": [5.66, 3.57, 2.86], "O40": [11.34, 9.56, 16.38], "O41": [10.44, 7.19, 16.1], "O42": [0.83, 9.67, 4.92], "O43": [9.21, 9.17, 3.04], "O44": [5.45, 9.0, 9.21], "O45": [8.83, 9.38, 15.59], "O46": [13.3, 12.42, 14.07], "O47": [3.81, 6.3, 5.14], "O48": [15.44, 7.12, 3.03], "O49": [1.76, 12.27, 4.91], "O50": [2.87, 2.23, 1.25], "O51": [5.73, 6.54, 6.66], "O52": [5.84, 4.56, 9.98], "O53": [6.24, 2.3, 8.39], "O54": [7.56, 7.81, 7.87], "O55": [4.88, 6.03, 2.67], "O56": [3.48, 8.89, 4.68], "O57": [11.6, 9.11, 10.33], "O58": [13.94, 6.94, 9.09], "O59": [14.42, 9.64, 10.0], "O60": [1.92, 9.33, 0.82], "O61": [5.92, 7.24, 12.45], "O62": [7.08, 13.35, 13.02], "O63": [12.45, 8.51, 8.16], "O64": [5.74, 9.25, 6.57], "O65": [8.31, 8.07, 13.43], "O66": [9.14, 8.62, 9.79], "O67": [13.09, 9.58, 13.94], "O68": [2.41, 6.97, 3.1], "O69": [7.97, 9.53, 5.87], "O70": [7.37, 4.7, 1.19], "O71": [2.16, 5.14, 13.46], "O72": [14.06, 10.79, 16.21], "O73": [3.77, 3.1, 4.56], "O74": [3.19, 10.45, 9.34], "O75": [5.96, 7.81, 4.36], "O76": [6.43, 11.79, 5.38], "O77": [2.98, 10.42, 6.64], "O78": [14.33, 4.87, 4.31], "O79": [12.19, 6.49, 6.43], "O80": [4.96, 5.92, 14.9], "W81": [13.32, 8.36, 10.1], "W82": [6.05, 2.9, 4.58], "W83": [6.25, 8.97, 13.02], "W84": [6.11, 3.97, 8.11], "W85": [6.86, 12.35, 14.35], "W86": [5.43, 5.96, 11.06], "W87": [10.3, 6.44, 6.01], "W88": [4.3, 7.65, 3.67], "W89": [3.29, 2.5, -0.5], "W90": [7.25, 8.71, 9.65], "W91": [13.79, 7.16, 7.08], "W92": [2.29, 10.52, 4.94], "W93": [5.59, 4.89, 1.45], "W94": [12.93, 7.74, 13.76], "W95": [9.77, 10.81, 15.77], "W96": [3.7, 6.34, 6.94], "W97": [1.13, 5.73, 3.07], "W98": [10.63, 8.91, 8.68], "W99": [15.82, 5.36, 3.66], "W100": [10.87, 9.71, 3.89], "W101": [6.96, 7.74, 6.19], "W102": [11.5, 5.9, 2.62], "W103": [9.32, 7.13, 14.56], "W104": [7.03, 10.77, 6.8], "W105": [12.69, 11.17, 15.01], "W106": [3.22, 10.26, 1.34], "W107": [4.17, 9.89, 8.09], "N108": [7.0, 10.67, 13.68]}}, "gap_in_hse06_ev": 3.6, "gap_in_r2scan_ev": 2.44, "levels": [{"charges": "+1/0", "above_valence_edge_in_hse06_ev": 2.76, "below_conduction_edge_in_hse06_ev": 0.84, "above_valence_edge_in_r2scan_ev": 1.73}, {"charges": "0/−1", "above_valence_edge_in_hse06_ev": 1.28, "below_conduction_edge_in_hse06_ev": 2.31, "above_valence_edge_in_r2scan_ev": 0.45}, {"charges": "+1/−1", "above_valence_edge_in_hse06_ev": 2.02, "below_conduction_edge_in_hse06_ev": 1.58, "above_valence_edge_in_r2scan_ev": 1.09}], "vertical_levels": [{"from_charge": "0", "to_charge": "+1", "above_valence_edge_in_hse06_ev": -0.23, "below_conduction_edge_in_hse06_ev": 3.83, "notes_on_hse06": ["Here it lies within the valence band."]}, {"from_charge": "0", "to_charge": "−1", "above_valence_edge_in_hse06_ev": 2.58, "below_conduction_edge_in_hse06_ev": 1.01}, {"from_charge": "−1", "to_charge": "0", "above_valence_edge_in_hse06_ev": 0.06, "below_conduction_edge_in_hse06_ev": 3.54}], "u_by_charge_in_hse06_ev": {"0": -1.47}, "states_in_hse06": [{"charge": "+1", "unpaired_electrons": 0, "carriers": "on or beside the defect", "lowest_of_the_charges_tried_at_fermi_levels": "below 2.02 eV", "formation_energy_in_hse06_ev": 2.18, "formation_energy_in_r2scan_ev": 3.13, "correction_included_in_hse06_ev": 0.04, "bonds_of_the_added_N": "O at 1.41, W at 1.89, W at 2.01 Å", "new_bonds_between_anions": ["O6–N108 at 1.41 Å"], "unpaired_electrons_tried_in_either_method": [0, 2], "starts": {"HSE06": 1, "r²SCAN": 16}, "largest_force_ev_per_angstrom": 0.037, "relaxed_positions_of_atoms_that_moved_over_0.15_angstrom": {"O1": [8.61, 11.99, 14.82], "O3": [5.9, 3.71, 6.23], "O4": [2.69, 10.64, 3.1], "O6": [5.45, 10.3, 13.05], "O7": [7.27, 9.36, 11.24], "O9": [9.95, 5.22, 6.83], "O12": [4.78, 5.16, 12.63], "O14": [7.84, 2.68, 4.64], "O15": [4.16, 8.73, 2.17], "O18": [10.1, 7.92, 7.39], "O19": [7.68, 4.39, 8.23], "O20": [6.07, 8.22, 14.73], "O21": [10.5, 11.26, 4.33], "O22": [11.04, 10.8, 14.15], "O25": [6.59, 11.73, 1.37], "O26": [10.6, 8.53, 4.91], "O29": [2.52, 11.97, 0.8], "O32": [10.42, 10.66, 8.23], "O33": [9.58, 5.6, 13.98], "O36": [11.23, 9.92, 1.63], "O38": [4.62, 10.41, 0.3], "O39": [5.95, 3.81, 3.07], "O42": [0.8, 9.71, 5.1], "O43": [9.17, 9.3, 2.76], "O45": [9.01, 9.31, 15.39], "O46": [13.49, 12.38, 13.99], "O53": [6.07, 2.22, 8.58], "O60": [1.91, 9.29, 0.66], "O61": [5.6, 7.57, 12.33], "O62": [6.76, 13.41, 12.98], "O67": [13.26, 9.56, 13.87], "O71": [2.19, 4.89, 13.45], "O79": [12.16, 6.65, 6.45], "O80": [5.0, 5.8, 15.13], "W83": [6.71, 8.88, 12.85], "W84": [6.07, 3.87, 8.23], "W87": [10.27, 6.65, 6.02], "W88": [4.12, 7.64, 3.57], "W90": [7.31, 8.49, 9.37], "W95": [9.86, 10.81, 15.55], "W98": [10.66, 9.09, 8.74], "W100": [10.83, 9.75, 3.67], "W101": [6.83, 7.81, 5.85], "W105": [12.85, 11.13, 14.89], "W106": [3.07, 10.29, 1.33], "N108": [6.63, 10.68, 13.73]}}, {"charge": "0", "unpaired_electrons": 1, "carriers": "on or beside the defect", "formation_energy_in_hse06_ev": 4.94, "formation_energy_in_r2scan_ev": 4.86, "bonds_of_the_added_N": "W at 1.84, W at 2.06 Å", "atoms_with_most_spin": [{"atom": "N108", "spin": 0.84}, {"atom": "O62", "spin": 0.21, "from_the_added_atom_angstrom": 2.7, "bonds": "W at 1.68 Å"}, {"atom": "W85", "spin": -0.1, "from_the_added_atom_angstrom": 1.8, "bonds": "O at 1.68, N at 1.84, O at 1.90, O at 1.93, O at 2.09 Å"}], "unpaired_electrons_tried_in_either_method": [1], "starts": {"HSE06": 1, "r²SCAN": 13}, "largest_force_ev_per_angstrom": 0.031, "relaxed_positions_of_atoms_that_moved_over_0.15_angstrom": {"O6": [4.57, 9.51, 12.53], "O9": [10.0, 5.14, 6.73], "O15": [4.18, 8.73, 2.15], "O18": [10.09, 7.79, 7.54], "O19": [7.76, 4.42, 8.11], "O21": [10.52, 11.26, 4.4], "O25": [6.3, 11.64, 1.4], "O32": [10.41, 10.59, 8.18], "O38": [4.59, 10.26, 0.13], "O45": [9.02, 9.34, 15.41], "O46": [13.46, 12.39, 14.06], "O62": [7.08, 13.2, 12.97], "O65": [8.3, 7.98, 13.29], "O79": [12.16, 6.64, 6.5], "W83": [6.12, 8.92, 12.79], "W87": [10.26, 6.65, 6.05], "W88": [3.99, 7.56, 3.52], "W90": [7.25, 8.49, 9.44], "W97": [0.93, 5.46, 3.15], "W98": [10.62, 9.05, 8.81], "W101": [6.82, 7.84, 5.84], "W102": [11.32, 5.78, 2.6], "N108": [6.86, 10.63, 13.68]}}, {"charge": "−1", "unpaired_electrons": 0, "lowest_of_the_charges_tried_at_fermi_levels": "above 2.02 eV", "formation_energy_in_hse06_ev": 6.22, "formation_energy_in_r2scan_ev": 5.32, "correction_included_in_hse06_ev": 0.04, "bonds_of_the_added_N": "W at 1.79, W at 1.87 Å", "unpaired_electrons_tried_in_either_method": [0, 2], "starts": {"HSE06": 1, "r²SCAN": 10}, "largest_force_ev_per_angstrom": 0.018, "relaxed_positions_of_atoms_that_moved_over_0.15_angstrom": {"O1": [8.6, 12.24, 15.12], "O3": [5.79, 3.75, 6.27], "O6": [4.75, 9.43, 12.71], "O9": [10.01, 5.02, 6.7], "O14": [7.78, 2.74, 4.73], "O17": [4.36, 5.02, 7.99], "O18": [10.11, 7.67, 7.49], "O20": [6.01, 8.25, 14.79], "O32": [10.4, 10.5, 8.03], "O37": [4.09, 6.71, 10.64], "O39": [5.9, 3.75, 3.07], "O43": [9.2, 9.34, 3.0], "O45": [8.79, 9.54, 15.67], "O53": [6.18, 2.27, 8.55], "O61": [6.21, 7.11, 12.48], "O80": [5.01, 5.77, 15.13], "W84": [6.1, 3.94, 8.27], "W86": [5.47, 5.98, 11.23]}}]}